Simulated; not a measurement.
{"formula": "C16H30Al2N2O2", "space_group": "P-1", "property": "spin–orbit splittings at the band edges", "method": {"name": "r²SCAN with spin–orbit coupling", "program": "dft", "known_error": "In our tests on 11 semiconductors with no atom heavier than tellurium, r²SCAN's split-off energies were typically 5% under the measured ones (in Carrier and Wei, arXiv:cond-mat/0403409), while its gaps are usually too narrow, and its spin splittings have had only one test against measurement (Sakano et al., arXiv:1205.3005)."}, "notes": ["The bands, and so the gap, were made self-consistent with spin–orbit coupling, with no atom moved.", "The crystal has an inversion, which with time reversal keeps every level twofold, so no band's spins are split.", "Coordinates of k are in the reciprocal axes of the conventional cell.", "The remaining notes are on the crystal's structure and ground state.", "In a crystal of molecules, the gap in r²SCAN+rVV10 was typically 35 to 45% narrower than by G₀W₀ in our tests."], "values": {"r²SCAN_gap_without_the_coupling_eV": 2.8, "r²SCAN_gap_with_the_coupling_eV": 2.8, "valence_top_at": "zone-boundary point k = (0, 0.5, 0)", "conduction_bottom_at": "zone-boundary point k = (0.5, 0, 0)", "valence_spin_splitting_meV": 0, "valence_spin_splitting_coefficient_α_eV_Å": 0, "conduction_spin_splitting_meV": 0, "conduction_spin_splitting_coefficient_α_eV_Å": 0}, "structure": {"cell": {"a": 5.637, "b": 8.348, "c": 10.632, "alpha": 67.82, "beta": 80.47, "gamma": 72.55}, "sites": [["N", "2i", 0.128, 0.4364, 0.1698], ["H", "2i", -0.0118, 0.1151, 0.2451], ["H", "2i", 0.09, 0.1664, 0.6599], ["H", "2i", 0.1631, 0.6163, 0.9], ["H", "2i", 0.1682, 0.3725, 0.6007], ["H", "2i", 0.1693, 0.9065, 0.9766], ["H", "2i", 0.1344, 0.6828, 0.5829], ["H", "2i", 0.1947, 0.392, 0.9235], ["H", "2i", 0.1838, 0.1438, 0.0961], ["H", "2i", 0.2176, 0.8907, 0.5075], ["H", "2i", 0.281, 0.2059, 0.754], ["H", "2i", 0.3053, -0.0082, 0.2526], ["H", "2i", 0.3652, 0.7068, 0.4501], ["H", "2i", 0.4219, 0.7233, 0.974], ["H", "2i", 0.4327, 0.8576, 0.0651], ["H", "2i", 0.4817, 0.9292, 0.6349], ["Al", "2i", 0.1786, 0.6327, 0.206], ["C", "2i", 0.0591, 0.5154, 0.9272], ["C", "2i", 0.1177, 0.269, 0.6925], ["C", "2i", 0.1782, 0.121, 0.2043], ["C", "2i", 0.2447, 0.2667, 0.2296], ["C", "2i", 0.3096, 0.7959, 0.0396], ["C", "2i", 0.2878, 0.7456, 0.5389], ["C", "2i", 0.4318, 0.2128, 0.3225], ["C", "2i", 0.485, 0.6739, 0.6384], ["O", "2i", 0.4305, 0.4989, 0.3171]], "relaxed_in": "r²SCAN+rVV10", "starting_structure": "a measured one from the Crystallography Open Database"}, "ground_state": {"method": "r²SCAN+rVV10", "program": "dft", "energy_above_hull_meV_per_atom": 193, "magnetic_order": "none"}, "notes_on_the_results": {"notes": ["Without the coupling, neither edge is a threefold level that lies clear of the other bands, so no split-off energy is given.", "The remaining notes are on the crystal's structure and ground state.", "Its volume ends 7% smaller than in the measured structure from which it began. The calculation leaves out thermal and zero-point expansion."]}, "run_times": {"this_property": ["r²SCAN single point, 2 runs (52 atoms): 8 s (24 k-points) and 15 s (112 k-points) on 16 vCPUs (AMD EPYC).", "r²SCAN single point with band energies, 3 runs (52 atoms, 24 k-points): from 12 s (bands at 45 k-points) to 18 s (bands at 114 k-points) on 16 vCPUs (AMD EPYC), summing to 43 s.", "r²SCAN+SOC single point with band energies (52 atoms, 24 k-points, with a search for the band edges over many further k-points): 26 s on 16 vCPUs (AMD EPYC).", "Together these used 25 vCPU-minutes."]}}